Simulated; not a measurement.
{"formula": "IrSb3S6", "space_group": "P2_1/m", "property": "relaxed structure and formation energy", "method": {"name": "r²SCAN+rVV10", "program": "dft", "known_error": "On crystals of molecules or chains in our tests, it missed measured formation enthalpies by 0.07 eV per atom and volumes by 3% on average. Its competing phases and elements may have used any of our builds. Put on one zero, their energies agreed within 0.13 meV per atom in nine of ten, but about one magnetic run in fifty ended in another state."}, "notes": ["A learned potential took the relaxation's first steps, and DFT finished it. No distortion of lower symmetry was looked for, except any that an order of spins or orbitals brings, so the crystal may be unstable against one.", "The values with spin–orbit coupling rest on a further run, with no atom moved. All the others leave it out.", "The hull is built from a list of measured and predicted phases of these elements, in the same method. Most of those were relaxed by a learned potential and then loosely by DFT, which in a few left the potential's cell as it was.", "In our tests the cohesive energies of 22 transition metals missed by 0.4 eV per atom on average, and a compound carries its elements' errors in proportion.", "A label such as Sb1 counts that element's sites, in the structure's order.", "The formation energy is relative to fcc Ir, rhombohedral Sb and orthorhombic S₈.", "Our list of phases has no other structure of this formula, so none was compared.", "Without spin–orbit coupling, a narrow gap in r²SCAN+rVV10 of a compound of Sb, Te, Hg or Tl can be too wide as well as too narrow."], "values": {"formation_energy_eV_per_atom": -0.333, "energy_above_hull_meV_per_atom": 60, "cohesive_energy_eV_per_atom": 3.78, "band_gap_eV": 0.74, "gap_is_direct": false, "least_direct_gap_eV": 0.89, "density_g_per_cm3": 5.51, "volume_Å3_per_atom": 22.6, "magnetic_order": "none", "formation_energy_with_spin_orbit_eV_per_atom": -0.327, "band_gap_with_spin_orbit_eV": 0.74, "least_direct_gap_with_spin_orbit_eV": 0.86, "dimensions_of_bonding": 1, "is_polar": false, "nearest_neighbours_Å": {"Ir–S": 2.36, "Sb–S": 2.46}, "neighbours": {"Ir": "6 S at 2.36 to 2.43 Å [IrS₆ octahedron, angles 80 to 101°]", "Sb1": "5 S (1 at 2.46, 2 at 2.67 and 2 at 2.79 Å)", "Sb2 and Sb3": "5 S (3 at 2.49 to 2.59 and 2 at 3.15 to 3.30 Å) [distorted SbS₃ trigonal pyramid; more S from 3.38 Å]", "S1": "1 Ir at 2.37 Å and 2 Sb at 2.55 Å", "S2": "3 Sb (1 at 2.46 and 2 at 2.67 Å)", "S3": "2 Ir at 2.43 Å and 3 Sb (1 at 2.59 and 2 at 3.15 Å)", "S4": "3 Sb (1 at 2.49 and 2 at 2.79 Å)", "S5": "2 Sb at 2.50 Å (96° apart)", "S6": "3 Ir (1 at 2.36 and 2 at 2.40 Å) and 2 Sb at 3.30 Å"}, "shortest_distances_of_other_pairs_Å": {"Ir–Ir": 3.61, "Sb–Sb": 3.7, "Ir–Sb": 3.75}, "lowest_mixture_of_other_formulas": [{"formula": "Sb2S3", "space_group": "Pnma", "share_of_atoms": 0.5, "formation_energy_eV_per_atom": -0.319, "structure_is_from": "the Materials Project"}, {"formula": "IrSbS4", "space_group": "C2/m", "share_of_atoms": 0.4, "formation_energy_eV_per_atom": -0.434, "structure_is_from": "Alexandria"}, {"formula": "IrSbS", "space_group": "P2_13", "share_of_atoms": 0.1, "formation_energy_eV_per_atom": -0.6, "structure_is_from": "the Materials Project"}], "energy_above_that_mixture_meV_per_atom": 60}, "structure": {"cell": {"a": 8.81, "b": 3.704, "c": 13.868, "beta": 92.99}, "sites": [["Ir", "2e", 0.1659, 0.25, 0.0427], ["Sb", "2e", 0.3196, 0.25, 0.5308], ["Sb", "2e", 0.4943, 0.25, 0.8523], ["Sb", "2e", 0.9654, 0.25, 0.2831], ["S", "2e", 0.3201, 0.25, 0.1878], ["S", "2e", 0.5873, 0.25, 0.5921], ["S", "2e", 0.6763, 0.25, 0.0049], ["S", "2e", 0.692, 0.25, 0.3196], ["S", "2e", 0.9578, 0.25, 0.6038], ["S", "2e", 0.9874, 0.25, 0.9098]], "relaxed_in": "r²SCAN+rVV10", "before_relaxation": {"source": "a calculated one from the Alexandria database", "space_group": "P2_1/m", "cell": {"a": 8.924, "b": 3.735, "c": 14.264, "beta": 92.52}, "sites": [["Ir", "2e", 0.165, 0.25, 0.042], ["Sb", "2e", 0.3247, 0.25, 0.5369], ["Sb", "2e", 0.4957, 0.25, 0.8562], ["Sb", "2e", 0.9579, 0.25, 0.2813], ["S", "2e", 0.3189, 0.25, 0.1828], ["S", "2e", 0.5944, 0.25, 0.5881], ["S", "2e", 0.6784, 0.25, 0.0039], ["S", "2e", 0.6837, 0.25, 0.316], ["S", "2e", 0.9664, 0.25, 0.6079], ["S", "2e", 0.9882, 0.25, 0.9124]]}}, "notes_on_the_results": {"notes": ["Through its 6 S, Ir shares edges with 4 Ir and 4 Sb, and corners with 6 Sb. Through its 5 S, Sb1 shares edges with 4 Sb, and corners with 2 Sb (Sb–S–Sb 103°). Through its 5 S, Sb2 shares edges with 3 Ir and 4 Sb, and corners with 2 Ir. Through its 5 S, Sb3 shares edges with 1 Ir and 2 Sb, and corners with 4 Ir and 2 Sb (Sb–S–Sb 103°).", "The strongest bonds, judged by their lengths, form chains, and the shortest contact between those is Sb–S at 3.15 Å.", "No moments survive from a start with parallel spins.", "The band gap is indirect, from a point near k = (0.29, 0, 0.46) to a point near k = (0.5, 0.28, 0). The least direct gap lies at a point near k = (0.33, 0, 0.38). Here k is in the reciprocal axes of the conventional cell."]}, "run_times": {"relaxation_and_ground_state": ["The learned potential PET-MAD, first guess at the structure, which DFT may not use (20 atoms): 14 s on 4 vCPUs (AMD EPYC).", "r²SCAN+rVV10 single point, 2 runs (20 atoms): 8 s (20 k-points, spin-polarised) and 14 s (128 k-points) on 16 vCPUs (AMD EPYC).", "r²SCAN+rVV10 single point (20 atoms, 30 k-points): 15 s on 4 vCPUs (AMD EPYC).", "r²SCAN+rVV10 relaxation, 2 runs (20 atoms): 11 s (84 k-points, 2 steps) and 19 s (42 k-points, 9 steps) on 16 vCPUs (AMD EPYC).", "r²SCAN+rVV10 single point with band energies, 3 runs (20 atoms, 56 k-points): from 13 s (bands at 19 k-points) to 26 s (bands at 97 k-points) on 16 vCPUs (AMD EPYC), summing to 55 s.", "r²SCAN+rVV10+SOC single point with band energies (20 atoms, 30 k-points, bands at 16 k-points): 22 s on 16 vCPUs (AMD EPYC).", "Together these used 36 vCPU-minutes."]}}